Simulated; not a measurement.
{"formula": "SrWON2", "space_group": "P1", "property": "point defect", "of": {"defect": "F on O's site", "site": ["O", "1a", 0.4949, 0.0039, 0.036]}, "method": {"name": "r²SCAN supercell at one k-point, searched from several starting structures in PBEsol, relaxed in VASP, given its energies by single points in our DFT code, corrected for its size, and set against HSE06's band edges", "program": "VASP 6.6.1 for the supercells' structures, with our DFT code for their energies, our DFT code for the band edges and the permittivity, and pydefect 0.10.1 for the correction", "known_error": "Twenty donors' levels were 0.15 eV from measured ones on average, but the seven deeper than 0.1 eV were 0.4 off and the worst 1.4; formation energies were 0.5 eV off for Schottky and Frenkel pairs, nearly all in halides, and a like calculation of neutral oxygen vacancies was 0.8 eV off. All those tests but the oxygen vacancies' had VASP's energies for the supercells, and not our DFT code's. The cells weren't relaxed again in our DFT code, which would usually change the energies only slightly."}, "caution": "Some of these results are doubtful; see the notes after them.", "values": {"host_band_gap_eV": 1.41, "stable_charges": [1, -1], "further_charges_may_be_stable": true, "transition_levels": [{"charges": "+1/-1", "above_valence_band_eV": 1.39, "below_conduction_band_eV": 0.02}], "formation_energy_with_fermi_level_at_valence_band_top_eV": {"+1": -1.02, "-1": 1.76}, "formation_energy_with_fermi_level_in_mid_gap_eV": -0.31, "growth_for_these_energies": {"chemical_potentials_from_elements_at_0_K_eV": {"F": -5.14, "O": -3.92}, "in_equilibrium_with": ["solid W₂N₃ from the Materials Project", "solid Sr₃W₂N₆ (structure by analogy)", "solid Sr₂W₂O₃N₃ from our own calculations", "solid SrF₂ from the Materials Project"]}}, "structure": {"cell": {"a": 5.613, "b": 5.664, "c": 9.802, "alpha": 74.53, "beta": 73.71, "gamma": 60.72}, "sites": [["Sr", "1a", 0, 0, 0], ["Sr", "1a", 0.2345, 0.2729, 0.2445], ["Sr", "1a", 0.4874, 0.5349, 0.4836], ["Sr", "1a", 0.7432, 0.7678, 0.7451], ["W", "1a", 0.1028, 0.1576, 0.6115], ["W", "1a", 0.386, 0.3946, 0.8575], ["W", "1a", 0.6352, 0.6164, 0.1075], ["W", "1a", 0.8409, 0.9211, 0.3731], ["O", "1a", 0.2469, 0.7507, 0.2658], ["O", "1a", 0.2693, 0.1867, 0.7797], ["O", "1a", 0.4949, 0.0039, 0.036], ["O", "1a", 0.773, 0.7159, 0.2675], ["N", "1a", 0.0091, 0.5044, 0.5214], ["N", "1a", 0.2609, 0.7146, 0.7431], ["N", "1a", 0.4762, 0.5272, 0.0013], ["N", "1a", 0.5114, 1.0057, 0.5053], ["N", "1a", 0.7396, 0.2472, 0.2466], ["N", "1a", 0.7596, 0.2258, 0.7665], ["N", "1a", 0.9836, 0.507, 1.0007], ["N", "1a", 0.9972, 0.029, 0.4967]], "relaxed_in": "r²SCAN", "starting_structure": "a calculated one from the Open Quantum Materials Database"}, "ground_state": {"method": "r²SCAN", "program": "our DFT code", "energy_above_hull_meV_per_atom": 0, "magnetic_order": "none"}, "notes_on_the_results": {"notes": ["Charges from +1 to −1 were calculated, in a supercell of 60 atoms whose images lie 9.7 Å apart. There, at one mean-value k-point, away from Γ, VASP relaxed twelve defect structures with PBEsol, and then, with r²SCAN, the best at each charge that the defect held. A relaxation stops, often at its first step in the second functional, once it is predicted to gain under 4 meV more in the first or 8 meV in the second, and that gain is counted. One that runs out of steps may have up to 50 meV left. The size correction (after Kumagai and Oba) uses a static permittivity of 26 to 74 by axis. Of three sites it is on the one that is lowest at a charge of +1, by 0.07 and 0.26 eV in PBEsol. Its other charges were started only there, and on another site its levels may differ. Of the four sites that O has, only three were calculated.", "Aligned by the mean electrostatic potential, HSE06's valence-band top lies 0.45 eV below r²SCAN's, and its conduction-band bottom 0.13 eV above r²SCAN's, whose gap is 0.82 eV with the supercell's settings. These values leave out spin–orbit coupling, which narrows the ground state's gap by 0.02 eV. Unless it is said below, a deep level stays put while those edges move, so its depth changes by that edge's shift.", "The formation energies and levels are from single points in our DFT code with r²SCAN, at the same k-point, on the structures that VASP relaxed: the perfect cell's and the defect's at charges of +1, 0 and −1. The elements' energies are our DFT code's too, as the chemical potentials are. The structures, the spins and the orbitals that decide which states count are VASP's. So are r²SCAN's own gap and band edges above.", "The level (+1/−1) takes more than one electron at once, but there the charge 0 lies 0.02 eV higher by a hydrogen-like estimate, so near that a negative U isn't shown.", "At a charge of +1, it has 2 W at 2.22 to 2.35 Å, 3 Sr at 2.58 to 2.99 Å and 1 O at 2.69 Å, where O had 2 W at 1.93 to 2.35 Å, 3 Sr at 2.54 to 2.91 Å and 1 O at 2.75 Å. At a charge of −1, it has 2 W at 2.24 to 2.35 Å, 4 Sr at 2.60 to 3.02 Å and 1 O at 2.69 Å, where O had 2 W at 1.93 to 2.35 Å, 4 Sr at 2.54 to 3.14 Å and 1 O at 2.75 Å.", "By these energies the crystal can't form from N₂ and O₂ at 1000 K and 1 bar (−1.03 eV for N and −1.10 eV for O), so the growth that needs the least of those gases is taken, whether or not it is the best.", "With the Fermi level less than 1.02 eV above the valence-band top its energy is below zero, so it would form until it had pushed the Fermi level back.", "The level (+1/−1) lies so near the conduction-band bottom that the charge −1 may not be stable. Only the nearest neighbours are listed, so longer bonds may be left out.", "The remaining notes are on the crystal's structure and ground state.", "At its size, the gap in r²SCAN is typically 20 to 40% too narrow, by our tests, and can be under half the real one."]}, "run_times": {"this_property": ["Our DFT code, r²SCAN single point (20 atoms, 32 k-points): 16 s on 4 vCPUs (AMD EPYC).", "Our DFT code, HSE06 single point with band energies (20 atoms, 75 k-points, bands at 1 k-point): 3.2 min on 32 vCPUs (AMD EPYC).", "Our DFT code, r²SCAN single point with band energies (20 atoms, 75 k-points, bands at 4 k-points): 12 s on 16 vCPUs (AMD EPYC).", "Our DFT code, r²SCAN DFPT Γ-point phonons, permittivity and Born charges with their ground state (20 atoms, 108 k-points, further k-points of its own for the field's response): 4.7 min on 16 vCPUs (AMD EPYC).", "pydefect, finite-size charge corrections, 12 runs: 2 s each on 4 vCPUs (Intel Xeon), summing to 24 s.", "Our DFT code, r²SCAN single point, 4 runs (60 atoms, 1 k-point): from 21 s (charged cell) to 76 s (spin-polarised) on 4 vCPUs (Intel Xeon), summing to 2.8 min.", "Its runs, timed or not, include those on the perfect crystal, and any on an element, but not those behind its hull of competing phases."]}}